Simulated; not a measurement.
{"material": "amorphous Ge₃₈Te₆₂", "family": "selector and phase-change alloys", "design": {"base": "Ge", "second": "Te", "second_percent": 62, "third": null, "third_percent": 0, "fourth": null, "fourth_percent": 0}, "nominal_atomic_percent": {"Ge": 38.0, "Te": 62.0}, "method": "One cell of this glass, which learned potentials quenched from the melt and DFT then relaxed. One cell's values scatter about the glass's. The melts were cooled under a load, which was chosen to bring six trial glasses near their measured densities. So fast a quench leaves more disorder than a real glass has, and the composition may really crystallise or unmix. The cells were relaxed in r²SCAN+rVV10 at one k-point, without spin, first by VASP and then more tightly by our DFT code, which moved this cell's atoms by up to 0.84 Å. The density, the neighbours, the spectrum and HSE06's levels are our DFT code's, of the cells as it left them. The moduli, the formation energy and any dielectric constant are VASP's, of the cells as VASP had left them. A cell counts as relaxed if no force is over 0.15 eV/Å. A learned potential proposes how the ions follow a strain or a field, and directions in which it slides are pinned. That can leave one cell's modulus a fifth too high. The moduli are Voigt's averages, an upper bound. Neighbours are counted within 0.4 Å of the sum of their covalent radii but not across four-membered rings, and their means are over the atoms. The mean bond length averages each kind of bond's median. The formation energy is from the elements' crystals and molecules, whose runs had their own cutoff and k-meshes, with no correction. The electrons' responses are plain r²SCAN's. The spectrum is our DFT code's, of independent electrons on a 2×2×2 mesh, with the empty bands raised by HSE06's shift. Tauc's line is fitted where α is 100,000 to 400,000 per cm. The index is at 1550 nm, from that spectrum alone. The index leaves out the defects' absorption, below the Tauc gap or under 0.25 eV in r²SCAN. A nearly gapless cell's index can be a fifth from the others'. In plain r²SCAN this cell's gap is 0.56 eV at Γ, but 0.35 eV on the spectrum's mesh, so a gap at Γ overstates its band gap.", "check_against_measurements": {"summary": "Against measurements on chalcogenide films and glasses, this method's mean error, and its root-mean-square error in a change, were: density 3% low and 4% (32 cases, and 1 with no value); Young's modulus 14% low and 20% (32 cases); index 7% high and 11% (18 cases); dielectric constant κ 4% high and 24% (8 cases, and 2 with no value); Tauc gap 22% low and 29% (27 cases). Over amorphous materials of all sorts, they were 1% high and 2% for 50 bond lengths, and 1% high and 13% for 53 coordination numbers. Between like materials the Tauc gap did no better than predicting no change. There were too few cases to judge dielectric constant κ. No formation energy or thermal conductivity was compared. The check didn't have our DFT code's relaxation, spectra and levels, so the errors with those are untested.", "properties": {"density": {"bar": "met", "least_change_taken_as_resolved": "10%"}, "Young's modulus": {"bar": "missed, with an error in a change of 20%, against a bar of 13% and 44% for predicting no change", "least_change_taken_as_resolved": "22%"}, "refractive index": {"bar": "missed, with an error in a change of 11%, against a bar of 3.5% and 22% for predicting no change", "least_change_taken_as_resolved": "13%"}, "mean bond length": {"bar": "missed, with an error in a change of 2.7% among films, against a bar of 2% and 22% for predicting no change", "least_change_taken_as_resolved": "4%"}, "mean coordination number": {"bar": "missed, with an error in a change of 13% (15% among films), against a bar of 10% and 69% for predicting no change", "least_change_taken_as_resolved": "17%"}}, "failed": {"Tauc gap, between like materials": "an error in a change of 29%, against a bar of 9% and 24% for predicting no change"}}, "atoms_in_the_cell": {"Ge": 38, "Te": 62}, "density_g_per_cm3": 5.457, "youngs_modulus_gpa": null, "mean_coordination": 2.82, "mean_bond_length_angstrom": 2.716, "formation_energy_ev_per_atom": 0.056, "refractive_index": 4.596, "tauc_gap_ev": 0.519, "bulk_modulus_gpa": null, "shear_modulus_gpa": null, "hse06_gap_between_levels_at_gamma_ev": 0.785, "failures": ["It gave no response to a field. As VASP had left it, its gap in r²SCAN is under 0.25 eV, which is too narrow for a finite field."], "structure_from_the_learned_potential": {"cubic_cell_side_angstrom": 14.793, "positions_angstrom": {"Ge": [[0.399, 6.852, 7.204], [5.181, 2.511, 7.824], [10.535, 4.571, 9.878], [8.887, 8.093, 10.206], [10.779, 11.671, 8.084], [3.333, 13.468, 11.407], [10.758, 3.756, 6.161], [12.496, 6.932, 12.898], [14.322, 13.973, 13.671], [14.26, 10.238, 6.589], [6.005, 5.262, 3.235], [13.207, 14.307, 7.221], [5.149, 4.298, 0.361], [13.011, 4.345, 3.197], [12.072, 7.818, 8.676], [5.498, 1.128, 1.808], [9.679, 2.355, 2.74], [12.097, 14.09, 10.944], [0.256, 8.038, 1.26], [2.816, 5.012, 5.295], [4.387, 11.461, 8.064], [5.279, 13.893, 5.286], [2.128, 2.118, 13.803], [2.337, 6.502, 13.692], [7.576, 6.396, 11.498], [9.676, 5.963, 3.446], [7.782, 9.322, 3.171], [1.701, 12.785, 5.354], [13.466, 4.464, 14.126], [4.208, 4.571, 10.737], [5.699, 10.488, 12.667], [10.088, 2.404, 8.498], [4.32, 9.263, 10.925], [14.502, 11.489, 1.764], [8.796, 12.979, 1.529], [12.645, 0.483, 0.151], [11.642, 11.292, 0.244], [3.381, 12.844, 13.902]], "Te": [[8.806, 0.308, 6.714], [6.48, 11.612, 5.714], [4.253, 14.679, 7.583], [10.694, 1.107, 13.414], [1.34, 5.706, 1.734], [5.549, 14.226, 14.573], [2.95, 6.515, 7.409], [2.615, 10.529, 6.25], [0.609, 3.703, 4.964], [7.792, 7.077, 1.786], [3.355, 13.703, 3.562], [10.862, 13.464, 5.96], [8.606, 1.356, 10.593], [9.61, 5.008, 12.324], [1.232, 14.704, 7.078], [11.234, 9.006, 11.005], [13.257, 12.324, 9.034], [11.774, 6.084, 5.167], [14.157, 12.445, 4.276], [12.563, 1.451, 8.935], [3.896, 10.333, 14.564], [0.105, 8.094, 4.93], [14.731, 8.66, 8.986], [6.01, 12.772, 11.522], [12.705, 8.238, 2.389], [4.616, 3.18, 5.223], [1.761, 9.869, 2.307], [9.438, 6.403, 8.247], [9.322, 12.113, 13.755], [5.523, 8.918, 8.574], [12.089, 2.108, 4.525], [7.912, 10.29, 9.216], [2.878, 3.007, 9.127], [11.477, 9.625, 6.527], [6.474, 5.038, 9.526], [14.143, 2.428, 1.064], [5.619, 10.77, 3.15], [13.188, 11.845, 12.771], [11.508, 13.811, 1.973], [3.378, 2.668, 1.801], [14.078, 4.461, 7.471], [5.974, 6.784, 5.518], [12.389, 2.971, 12.164], [13.037, 5.431, 10.101], [2.473, 11.109, 10.353], [3.517, 6.725, 3.346], [2.895, 6.969, 10.939], [9.541, 13.617, 10.069], [4.634, 2.901, 12.748], [10.727, 4.516, 1.435], [0.659, 0.447, 11.765], [8.261, 8.333, 5.537], [0.198, 8.263, 13.433], [8.451, 3.915, 4.655], [1.346, 13.583, 0.76], [11.206, 8.397, 0.003], [7.927, 9.545, 13.628], [6.968, 0.614, 4.038], [0.993, 4.363, 12.677], [6.061, 7.029, 13.438], [9.865, 10.819, 2.862], [7.349, 2.66, 0.712]]}}, "structure_relaxed_by_dft": {"cubic_cell_side_angstrom": 14.808, "positions_angstrom": {"Ge": [[0.515, 6.812, 7.211], [5.39, 2.501, 7.765], [10.695, 4.529, 10.141], [8.888, 8.176, 10.03], [10.494, 11.646, 7.962], [2.769, 12.989, 11.846], [11.63, 4.244, 6.534], [12.18, 7.03, 12.542], [14.26, 13.934, 13.505], [14.522, 10.152, 6.634], [6.227, 4.687, 3.885], [13.104, 14.214, 7.306], [5.66, 4.644, 1.281], [12.997, 4.219, 2.924], [12.085, 7.667, 8.491], [5.385, 1.1, 1.726], [9.793, 1.89, 3.662], [11.765, 14.008, 10.807], [0.178, 8.058, 0.996], [2.833, 5.138, 5.147], [3.88, 11.51, 8.557], [5.234, 13.776, 5.313], [3.065, 2.08, 13.801], [2.398, 6.295, 13.724], [7.66, 6.613, 11.494], [9.743, 5.534, 3.368], [8.218, 9.375, 3.272], [1.521, 12.824, 5.337], [13.739, 4.334, 14.139], [4.384, 4.578, 10.765], [5.502, 10.764, 12.672], [9.871, 2.524, 8.541], [4.322, 9.026, 11.173], [14.363, 11.513, 1.661], [8.873, 13.154, 1.525], [12.521, 0.47, 0.07], [11.712, 11.5, 14.762], [3.153, 12.779, 14.279]], "Te": [[9.138, 0.592, 6.355], [6.456, 11.505, 5.724], [4.489, 14.72, 7.622], [10.611, 1.238, 13.328], [1.109, 5.747, 1.688], [5.299, 14.312, 14.467], [3.09, 6.525, 7.309], [2.468, 10.569, 6.354], [0.62, 3.833, 4.872], [8.256, 7.1, 1.895], [3.266, 13.645, 3.611], [10.926, 13.4, 5.836], [8.425, 1.427, 10.537], [9.69, 5.335, 12.546], [0.94, 14.695, 7.073], [11.261, 9.048, 10.76], [12.974, 12.166, 9.007], [11.806, 6.329, 4.738], [14.038, 12.404, 4.202], [12.331, 1.302, 8.983], [3.716, 10.288, 14.671], [14.797, 7.977, 4.982], [14.767, 8.603, 8.987], [5.371, 13.01, 11.214], [12.582, 8.389, 1.945], [4.47, 3.092, 5.195], [1.613, 9.88, 2.23], [9.544, 6.29, 8.299], [9.368, 12.528, 13.661], [5.262, 9.059, 8.649], [12.317, 2.262, 4.782], [7.687, 10.365, 9.252], [3.143, 2.898, 9.2], [11.175, 9.588, 6.361], [6.594, 5.213, 9.531], [14.14, 2.289, 1.098], [5.935, 10.679, 3.115], [13.611, 11.557, 12.782], [11.346, 14.26, 2.185], [3.44, 2.903, 1.663], [14.286, 4.364, 7.519], [5.85, 6.943, 5.206], [12.597, 2.762, 12.14], [13.205, 5.517, 10.186], [2.11, 10.75, 10.603], [3.576, 6.71, 3.162], [2.81, 6.798, 10.925], [9.219, 13.666, 9.844], [5.255, 3.479, 12.935], [10.594, 3.904, 1.529], [0.937, 0.075, 11.528], [8.477, 8.479, 5.728], [0.32, 8.023, 13.219], [8.484, 4.014, 5.131], [1.136, 13.721, 0.822], [11.086, 8.856, 14.478], [7.849, 9.981, 13.596], [6.756, 0.528, 3.899], [1.282, 4.011, 12.787], [6.096, 7.401, 13.351], [10.106, 11.1, 2.853], [7.393, 2.497, 0.824]]}}, "structure_as_vasp_had_left_it": {"cubic_cell_side_angstrom": 14.815, "positions_angstrom": {"Ge": [[0.436, 6.871, 7.205], [5.33, 2.562, 7.676], [10.704, 4.557, 10.085], [8.914, 8.183, 10.085], [10.768, 11.678, 8.218], [2.893, 13.342, 11.504], [11.598, 4.257, 6.552], [12.212, 6.992, 12.583], [14.134, 13.875, 13.741], [14.367, 10.216, 6.583], [6.323, 4.837, 3.637], [13.252, 14.307, 7.228], [5.412, 4.526, 0.577], [12.994, 4.213, 2.96], [12.106, 7.763, 8.515], [5.374, 1.107, 1.612], [9.778, 1.856, 3.793], [12.077, 14.044, 10.862], [0.183, 8.101, 1.042], [2.846, 5.176, 5.159], [4.008, 11.519, 8.361], [5.253, 13.82, 5.22], [2.908, 1.969, 13.687], [2.378, 6.376, 13.753], [7.681, 6.576, 11.509], [9.747, 5.495, 3.405], [8.094, 9.287, 3.267], [1.614, 12.801, 5.329], [13.733, 4.296, 14.177], [4.38, 4.67, 10.725], [5.586, 10.627, 12.679], [9.927, 2.492, 8.542], [4.281, 9.151, 11.041], [14.394, 11.525, 1.707], [8.754, 13.06, 1.755], [12.478, 0.414, 0.271], [11.528, 11.399, 0.115], [3.172, 12.802, 13.97]], "Te": [[9.153, 0.534, 6.404], [6.488, 11.56, 5.66], [4.469, 14.75, 7.547], [10.675, 1.077, 13.343], [1.13, 5.772, 1.724], [5.361, 14.296, 14.377], [3.013, 6.541, 7.354], [2.514, 10.528, 6.293], [0.629, 3.875, 4.905], [8.162, 6.999, 1.928], [3.281, 13.666, 3.537], [10.955, 13.324, 5.973], [8.616, 1.357, 10.632], [9.714, 5.269, 12.521], [1.168, 14.758, 7.032], [11.287, 9.052, 10.837], [13.311, 12.338, 9.05], [11.816, 6.344, 4.757], [14.09, 12.49, 4.231], [12.41, 1.379, 8.909], [3.766, 10.322, 14.599], [0.008, 8.035, 4.945], [14.754, 8.67, 8.987], [5.612, 12.871, 11.299], [12.623, 8.471, 2.035], [4.516, 3.185, 5.078], [1.646, 9.908, 2.244], [9.553, 6.325, 8.299], [9.203, 12.46, 13.882], [5.337, 9.049, 8.569], [12.329, 2.263, 4.828], [7.721, 10.376, 9.3], [3.137, 2.918, 9.225], [11.379, 9.657, 6.541], [6.645, 5.185, 9.519], [14.153, 2.264, 1.144], [5.86, 10.676, 3.074], [13.206, 11.688, 12.74], [11.291, 14.164, 2.338], [3.313, 2.789, 1.528], [14.279, 4.393, 7.549], [5.879, 6.886, 5.37], [12.556, 2.754, 12.168], [13.253, 5.465, 10.255], [2.245, 10.9, 10.506], [3.524, 6.73, 3.129], [2.815, 6.89, 10.942], [9.397, 13.569, 10.013], [5.203, 3.297, 12.831], [10.625, 3.892, 1.552], [0.18, 0.384, 11.723], [8.243, 8.362, 5.708], [0.284, 8.094, 13.257], [8.475, 4.014, 5.173], [1.233, 13.65, 0.754], [11.02, 8.714, 14.581], [7.871, 9.824, 13.733], [6.719, 0.634, 3.836], [1.279, 4.066, 12.802], [6.138, 7.237, 13.424], [10.045, 10.963, 2.965], [7.375, 2.583, 0.76]]}}, "notes_on_the_results": {"why_null": "Values of youngs_modulus_gpa, bulk_modulus_gpa and shear_modulus_gpa that aren't known to be sound are left out."}, "run_times": ["melt and quench on a learned NEP in LAMMPS, and an anneal on PET-MAD-S 1.6, 6 runs (100 atoms): 1,000 to 1,334 s each on 4 vCPUs (AMD EPYC).", "r²SCAN+rVV10 relaxation in our DFT code, 4 runs (100 atoms): 80 to 233 s each on 8 vCPUs (AMD EPYC).", "r²SCAN optical spectrum and HSE06 levels in our DFT code, 4 runs (100 atoms): 122 to 462 s each on 16 vCPUs (AMD EPYC, Intel Xeon)."]}